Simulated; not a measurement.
{"formula": "MgZnSe2", "space_group": "Pmn2_1", "property": "a calculation that gave no result", "of": {"calculation": "a switching path"}, "method": {"name": "a switching path, for the crystal as relaxed in r²SCAN+rVV10", "program": "The DFT code for the ground state"}, "notes": ["The remaining notes are on the crystal's structure and ground state.", "The gap in r²SCAN+rVV10 is typically 20 to 30% too narrow, by our tests."], "structure": {"cell": {"a": 4.08, "b": 8.203, "c": 5.783}, "sites": [["Mg", "2a", 0, 0.1315, 0], ["Zn", "2a", 0, 0.6188, 0.004], ["Se", "2a", 0, 0.3832, 0.264], ["Se", "2a", 0, 0.8679, 0.2374]], "relaxed_in": "r²SCAN+rVV10", "starting_structure": "a calculated one from the Alexandria database"}, "ground_state": {"method": "r²SCAN+rVV10", "program": "dft", "energy_above_hull_meV_per_atom": 25, "magnetic_order": "none"}, "notes_on_the_results": {"notes": ["The polarisation would be the change from a reference, a non-polar structure halfway to the reversed crystal, and each one that DFT was given couldn't be relaxed, or changed too far as it relaxed. The search found only far references, which take a large shear, or a shift of over 1.2 Å for some atom or 0.56 Å as a root mean square. A real crystal may well not switch by so long a route. Of four far references that were found, DFT was given only the nearest two."]}, "run_times": {"this_calculation": ["The learned potential PET-OMat, screening of polarisation-switching paths (8 atoms, 4 paths): 12 s on 4 vCPUs (AMD EPYC).", "r²SCAN+rVV10 relaxation, 3 runs (8 atoms): from 8 s (48 k-points, 2 steps) to 29 s (240 k-points, 7 steps) on 16 vCPUs (AMD EPYC), summing to 59 s.", "r²SCAN+rVV10 relaxation, 2 runs (8 atoms): 14 s (120 k-points, 4 steps) and 26 s (48 k-points, 14 steps) on 4 vCPUs (AMD EPYC).", "r²SCAN+rVV10 single point (8 atoms, 240 k-points): 15 s on 4 vCPUs (AMD EPYC).", "Together these used 20 vCPU-minutes."]}}